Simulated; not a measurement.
{"formula": "Ca2Ni3CuP4", "space_group": "P-4m2", "property": "plasma frequency and Fermi velocity", "method": {"name": "r²SCAN", "program": "The DFT code and BoltzTraP2 26.3.1", "known_error": "In our tests on 28 metals, its plasma frequencies missed the measured ones by 13% in the median and were mostly too high, most of all in the magnets Fe and FeSn, at 1.7 and 2.6 times the measured."}, "notes": ["BoltzTraP2 interpolated the bands from 2256 irreducible k-points. The sums over the Fermi surface are at 300 K, without spin–orbit coupling. The plasma frequency is Drude's, unscreened. All electrons are taken to have one mean free path λ, which isn't calculated. Correlations that make electrons heavier are left out."], "structure": {"cell": {"a": 3.963, "c": 9.303}, "sites": [["Ca", "2g", 0, 0.5, 0.2537], ["Ni", "1a", 0, 0, 0], ["Ni", "2g", 0, 0.5, 0.6165], ["Cu", "1b", 0.5, 0.5, 0], ["P", "1c", 0.5, 0.5, 0.5], ["P", "1d", 0, 0, 0.5], ["P", "2g", 0, 0.5, 0.862]], "relaxed_in": "r²SCAN", "starting_structure": "a calculated one from the Alexandria database"}, "values": {"plasma_frequency_eV": 4.02, "rms_fermi_velocity_1e5_m_per_s": 5.4, "resistivity_times_mean_free_path_1e-16_ohm_m2": 17.2, "lowest_plasma_frequency_eV": 2.93, "highest_plasma_frequency_eV": 4.46, "resistivity_times_mean_free_path_along_best_axis_1e-16_ohm_m2": 13.8, "resistivity_times_mean_free_path_along_worst_axis_1e-16_ohm_m2": 34.8}, "ground_state": {"method": "r²SCAN", "program": "dft", "energy_above_hull_meV_per_atom": 33, "magnetic_order": "none"}, "notes_on_the_results": {"notes": ["The plasma frequency is 4.46 eV in the ab plane and 2.93 along c, with a root mean square of 4.02. On their own k-mesh, these sums have 0.31 states per eV and atom at the Fermi level.", "The resistivity times λ is 13.8 × 10⁻¹⁶ Ω m² in the ab plane and 34.8 along c, with a harmonic mean of 17.2."]}, "run_times": {"this_property": ["r²SCAN single point with band energies (10 atoms, 294 k-points, bands at 60 k-points): 28 s on 4 vCPUs (AMD EPYC).", "r²SCAN single point with band energies, 9 runs (10 atoms, 294 k-points): from 14 s (bands at 147 k-points) to 35 s (bands at 1,128 k-points) on 16 vCPUs (AMD EPYC), summing to 3.3 min.", "BoltzTraP2, band interpolation and Boltzmann transport, 5 runs (10 atoms, 5 bands): from 4 s (60 irreducible k-points) to 45 s (2,256 irreducible k-points) on 4 vCPUs (AMD EPYC), summing to 70 s.", "Together these used 60 vCPU-minutes."]}}